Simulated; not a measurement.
{"formula": "Ho(OH)2Cl", "space_group": "P2_1/m", "property": "electronic permittivity and Born charges", "method": {"name": "HSE06 perturbation theory, with the ions held, on the structure from r²SCAN+rVV10", "program": "our DFT code", "known_error": "In our tests of HSE06 on 19 crystals without moments, the electronic permittivity was typically 2% from the measured one, and at worst 35% too low, but no tested crystal was molecular or hydrogen-bonded or had 4f in the core."}, "notes": ["The indices and the reflectance, at normal incidence, hold well below the gap and above the vibrations, and the polarisability is by Clausius and Mossotti's relation. A single permittivity is a mean over directions, and the single index and the reflectance follow from the mean electronic permittivity. The principal indices are listed lowest first, and the birefringence is their spread.", "Tensors have x along a and y in the plane of a and b, and a Born tensor is that of the atom at its site's listed position, with a row for each direction of the field. An element's sites are numbered in the structure's order.", "The structure's stability wasn't tested in HSE06.", "The remaining notes are on the crystal's structure and ground state.", "Ho is calculated as trivalent, with its 4f electrons held in the core, so their moment and levels are left out. Its PAW file is pslibrary's, regenerated with an added f projector that was set by agreement with VASP.", "The gap in r²SCAN+rVV10 is usually too narrow, but the 4f levels that are left out, above all Pr's and Tb's, can really lie inside a wide gap, and make the real one narrower still."], "values": {"electronic_permittivity": 3.24, "refractive_index": 1.8, "principal_refractive_indices": [1.759, 1.821, 1.821], "birefringence": 0.062, "reflectance_below_the_gap": 0.082, "electronic_polarisability_Å3_per_formula_unit": 7.01, "electronic_permittivity_tensor": [[3.13, 0, -0.08], [0, 3.32, 0], [-0.08, 0, 3.28]], "born_charges_e": [{"site": "Ho", "mean": 3.71, "tensor": [[3.64, 0, -0.07], [0, 3.99, 0], [-0.11, 0, 3.5]]}, {"site": "O1", "mean": -1.73, "tensor": [[-1.82, 0, 0.3], [0, -1.73, 0], [0.26, 0, -1.65]]}, {"site": "O2", "mean": -1.72, "tensor": [[-1.75, 0, -0.31], [0, -1.86, 0], [-0.26, 0, -1.54]]}, {"site": "H1", "mean": 0.5, "tensor": [[0.33, 0, 0.02], [0, 0.56, 0], [0.03, 0, 0.6]]}, {"site": "H2", "mean": 0.5, "tensor": [[0.51, 0, -0.09], [0, 0.39, 0], [-0.11, 0, 0.59]]}, {"site": "Cl", "mean": -1.26, "tensor": [[-0.91, 0, 0.16], [0, -1.35, 0], [0.19, 0, -1.5]]}]}, "structure": {"cell": {"a": 6.112, "b": 3.578, "c": 6.561, "beta": 106.97}, "sites": [["Ho", "2e", 0.2132, 0.25, 0.3863], ["O", "2e", 0.0506, 0.25, 0.6614], ["O", "2e", 0.6039, 0.25, 0.4095], ["H", "2e", 0.1496, 0.25, 0.8067], ["H", "2e", 0.6236, 0.25, 0.2683], ["Cl", "2e", 0.7321, 0.25, 0.9297]], "relaxed_in": "r²SCAN+rVV10", "starting_structure": "a measured one from the Crystallography Open Database"}, "ground_state": {"method": "r²SCAN+rVV10", "program": "our DFT code", "energy_above_hull_meV_per_atom": 0, "magnetic_order_without_4f_moments": "none"}, "notes_on_the_results": {"notes": ["The field's first k-mesh was too coarse, so HSE06's response is from a finer one.", "Light that passes straight through the layers has indices of 1.769 and 1.821, which differ by 0.052."]}, "run_times": {"this_property": ["Our DFT code, HSE06 single point (12 atoms, 16 k-points): 11 s on 16 vCPUs (Intel Xeon).", "Our DFT code, HSE06 DFPT permittivity and Born charges with their ground state, 2 runs (12 atoms): 1.7 min (16 k-points) and 3.3 min (80 k-points) on 16 vCPUs (AMD EPYC).", "Together these used 83 vCPU-minutes."]}}